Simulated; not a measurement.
{"formula": "Cs2Pd3Se4", "space_group": "Fmmm", "property": "Seebeck coefficient against doping and temperature", "of": {"carriers": "holes"}, "method": {"name": "Boltzmann equation at a constant relaxation time, on r²SCAN's bands with spin–orbit coupling and without rVV10", "program": "The DFT code and BoltzTraP2 26.3.1", "known_error": "In our only tests with gaps over 1 eV in r²SCAN, on three oxides and TiCoSb, whose gaps reach 2.2 eV, it fell short of all 14 measured coefficients, typically by a third."}, "notes": ["BoltzTraP2 interpolated the bands from 180 k-points that symmetry leaves distinct, and misses further points near the edges by about 1 meV.", "Each mass is that of one parabolic band with as many holes and the same conductivity or Seebeck coefficient. Those are of the holes alone, and count the undoped crystal's own among them.", "The values without an axis are for grains of all orientations side by side.", "While one sign of carrier conducts, the coefficient depends on how the relaxation time changes with energy, and not on its length. The second set of values has scattering in proportion to the density of states, which in doped crystals missed measurements by more, nearly always falling short, and sometimes had the wrong sign.", "The highest power factor is sought among the dopings of 10¹⁷ to 10²¹ per cm³ that give the coefficient the carriers' own sign, and leave the Fermi level within 0.5 eV of the gap.", "Doping only moves the Fermi level in the static crystal's bands, which is crude at 10²¹ per cm³. Phonon drag and polarons are left out, and whether the crystal can be so doped or so heated isn't calculated.", "The remaining notes are on the crystal's structure and ground state.", "The gap in r²SCAN+rVV10 is typically 20 to 30% too narrow, by our tests."], "caution": "Some of these results are doubtful; see the notes after them.", "structure": {"cell": {"a": 6.489, "b": 11.108, "c": 14.085}, "sites": [["Cs", "8i", 0, 0, 0.346], ["Pd", "4a", 0, 0, 0], ["Pd", "8e", 0.25, 0.25, 0], ["Se", "16m", 0, 0.1677, 0.1152]], "relaxed_in": "r²SCAN+rVV10", "starting_structure": "a calculated one from the Materials Project"}, "values": {"net_doping_per_cm3": [1e+18, 1e+19, 1e+20, 1e+21], "seebeck_coefficient_microvolt_per_K": {"300 K": [657, 458, 263, 84], "600 K": [719, 520, 322, 124], "900 K": [363, 545, 353, 153]}, "seebeck_coefficient_with_scattering_by_density_of_states_microvolt_per_K": {"300 K": [609, 411, 219, 61], "600 K": [685, 487, 290, 97], "900 K": [305, 517, 326, 127]}, "seebeck_coefficient_by_axis_microvolt_per_K": {"a": {"300 K": [704, 506, 306, 101], "600 K": [742, 544, 345, 140], "900 K": [315, 559, 368, 165]}, "b": {"300 K": [652, 454, 259, 81], "600 K": [714, 516, 318, 120], "900 K": [517, 542, 347, 146]}, "c": {"300 K": [610, 412, 215, 39], "600 K": [679, 481, 283, 95], "900 K": [-3, 514, 333, 143]}}, "conductivity_over_relaxation_time_1e18_per_ohm_m_s": {"300 K": [0.014, 0.14, 1.4, 12], "600 K": [0.011, 0.11, 1.1, 8.7], "900 K": [0.011, 0.076, 0.74, 6.3]}, "conductivity_over_relaxation_time_by_axis_1e18_per_ohm_m_s": {"a": {"300 K": [0.01, 0.1, 1.1, 12], "600 K": [0.01, 0.1, 1.0, 9.4], "900 K": [0.012, 0.079, 0.78, 6.9]}, "b": {"300 K": [0.025, 0.25, 2.4, 19], "600 K": [0.018, 0.18, 1.7, 14], "900 K": [0.016, 0.12, 1.2, 10]}, "c": {"300 K": [0.0081, 0.081, 0.74, 3.7], "600 K": [0.0042, 0.042, 0.4, 2.6], "900 K": [0.0052, 0.026, 0.25, 1.9]}}, "undoped_seebeck_coefficient_microvolt_per_K": {"600 K": -404, "900 K": -339}, "undoped_seebeck_coefficient_with_scattering_by_density_of_states_microvolt_per_K": {"600 K": -483, "900 K": -373}, "undoped_seebeck_coefficient_by_axis_microvolt_per_K": {"a": {"600 K": -547, "900 K": -399}, "b": {"600 K": 5, "900 K": -86}, "c": {"600 K": -788, "900 K": -608}}, "undoped_conductivity_over_relaxation_time_1e18_per_ohm_m_s": {"600 K": 0.00013, "900 K": 0.01}, "undoped_conductivity_over_relaxation_time_by_axis_1e18_per_ohm_m_s": {"a": {"600 K": 0.00016, "900 K": 0.012}, "b": {"600 K": 0.00015, "900 K": 0.011}, "c": {"600 K": 9.8e-05, "900 K": 0.0076}}, "undoped_carriers_of_each_sign_per_cm3": {"600 K": 4100000000000000.0, "900 K": 4e+17}, "fermi_level_below_the_valence_band_top_eV": {"300 K": [-0.14, -0.08, -0.02, 0.08], "600 K": [-0.33, -0.21, -0.09, 0.05], "900 K": [-0.54, -0.37, -0.19, 0.01]}, "conductivity_mass_in_electron_masses": {"300 K": [2.0, 2.0, 2.0, 2.4], "600 K": [2.6, 2.6, 2.7, 3.2], "900 K": [3.7, 3.7, 3.8, 4.5]}, "seebeck_mass_in_electron_masses": {"300 K": [3.5, 3.5, 3.5, 2.9], "600 K": [2.9, 2.9, 2.8, 2.4], "900 K": [2.4, 2.4, 2.4, 2.1]}, "highest_power_factor_over_relaxation_time_1e10_W_per_m_K2_s": {"300 K": 12, "600 K": 16, "900 K": 16}, "doping_at_that_power_factor_per_cm3": {"300 K": 3e+20, "600 K": 5e+20, "900 K": 6e+20}, "seebeck_coefficient_at_that_power_factor_microvolt_per_K": {"300 K": 167, "600 K": 190, "900 K": 197}, "gap_of_these_bands_eV": 1.21}, "ground_state": {"method": "r²SCAN+rVV10", "program": "dft", "energy_above_hull_meV_per_atom": 0, "magnetic_order": "none"}, "notes_on_the_results": {"notes": ["The undoped crystal's own electrons and holes change the coefficient by 10 μV/K or more up to 10¹⁸ per cm³ at 900 K, and the second set's often at heavier doping and lower temperature too. Those values hang on the gap, and on giving electrons and holes the same relaxation time. r²SCAN usually makes a gap too narrow. HSE06 gives these bands a gap of 1.80 eV.", "The bands have a gap of 1.21 eV, against a gap of 1.22 eV without spin–orbit coupling.", "Within 0.3 eV of their top, the valence bands have maxima at the zone-boundary point k = (0, 1, 1) (one valley) and at a point near k = (0.76, 0.01, 0.01) (2 valleys, 0.28 eV lower). Here k is in the reciprocal axes of the conventional cell. Valleys with a barrier of under 15 meV between them count as one.", "The undoped values hang on the gap, and the coefficient above all on the assumption that electrons and holes have the same relaxation time. At 600 K they hold only for a perfect crystal, since a real one's defects can outnumber so few carriers. At 600 K the coefficient can be tens of μV/K off, since the sums count no state over 18 kT from the Fermi level. At 300 K the gap is too wide for the sums to give them.", "The remaining notes are on the crystal's structure and ground state.", "An estimate puts this formula's other structure higher. It rests on a stored DFT result in the DFT code's r²SCAN, shifted by a fit to the scale of the DFT code's r²SCAN+rVV10. Only the shift depends on a structure that a learned potential relaxed."]}, "run_times": {"this_property": ["r²SCAN single point, 2 runs (9 atoms): 7 s (32 k-points) and 20 s (189 k-points) on 4 vCPUs (AMD EPYC).", "r²SCAN single point with band energies, 3 runs (9 atoms, 32 k-points): from 11 s (bands at 34 k-points) to 14 s (bands at 74 k-points) on 4 vCPUs (AMD EPYC), summing to 37 s.", "r²SCAN+SOC single point with band energies, 3 runs (9 atoms, 32 k-points): from 11 s (bands at 16 k-points) to 37 s (bands at 164 k-points) on 16 vCPUs (AMD EPYC), summing to 63 s.", "BoltzTraP2, band interpolation and Boltzmann transport (9 atoms, 8 bands, 180 irreducible k-points): 6 s on 4 vCPUs (AMD EPYC).", "BoltzTraP2, band interpolation and search for valleys (9 atoms, 8 bands, 180 irreducible k-points): 3 s on 4 vCPUs (AMD EPYC).", "Together these used 22 vCPU-minutes."]}}